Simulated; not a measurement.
{"title": "The residual resistivity of amorphous Al2La", "composition, at.%": {"Al": 66.7, "La": 33.3}, "the perfect crystal": "Al2La (C15), Fd-3m (227)", "series": ["The residual resistivity of amorphous La–Al", "The residual resistivity of Al2La (C15) as it loses its order", "The residual resistivity of amorphous aluminides"], "method": "The Kubo–Greenwood formula, summed by our own script on the levels and velocities of plane-wave PAW DFT in VASP 6.6.1, in r²SCAN, PBEsol and LDA, all on structures that PBEsol relaxed at 400 eV on 2×2×2 k-points. Each method has one self-consistent run on each cell, on 8 other inequivalent k-points, at 400 eV, with a Gaussian smearing of 0.1 eV and the PBE PAW datasets Al and La. The runs have no spin, and no moments were tried. A periodic cell conducts perfectly by itself, so each one's conductivity, as a mean over directions, was summed with an added scattering rate η of 0.1 to 0.5 eV (a Lorentzian's half width), and fitted to 1/(ρ + aη) + cη. The result is the cells' mean ρ, and the extrapolation is our own. The atoms are at rest, so it leaves out phonons, as well as grain boundaries, surfaces, spin–orbit coupling and localisation beyond the cell.", "structures found by": "Three glasses of 141 atoms in a cube were quenched on the learned potential PET-MAD-XS, which has no spin, with every mass set to 40 u. Each random packing was held at 3200 K for 4 ps, cooled to 960 K at a fixed volume, in 20 ps, and then further at zero pressure. The learned potential PET-MAD relaxed its atoms, and PBEsol then relaxed those and its volume. That is a far faster quench than any real one, and a deposited film may be less dense, differently ordered, partly crystalline or of several phases.", "our tests": "We haven't tested the size of the glass's cell, or the speed of its quench.", "lab check": "This method missed its lab check on glasses. r²SCAN (or PBEsol, for one with moments) was off by a factor of 1.5 on average, where our limit for passing is 1.35, against the measured resistivities of 14 amorphous alloys of transition metals with Si, Al or N. It was too low for 12 of them, and sevenfold too low for the richest in Si. It also put two of Ti with Si in the wrong order, among three pairs that differ only in composition. All were of two elements, only one had N, and none had Cu, Ru, Rh, Ir, B, C, O or two transition metals.", "results": {"r²SCAN": {"the residual resistivity, in µΩ·cm": 175, "the same from each cell alone, µΩ·cm": [173, 177, 174], "the same from η of 0.2 to 0.6 eV, µΩ·cm": 174, "states at the Fermi level, per eV and atom": 0.58, "the perfect crystal's states there": 0.59, "energy over the perfect crystal, eV per atom": 0.229}, "PBEsol": {"the residual resistivity, in µΩ·cm": 161, "the same from each cell alone, µΩ·cm": [160, 161, 164], "the same from η of 0.2 to 0.6 eV, µΩ·cm": 161, "states at the Fermi level, per eV and atom": 0.65, "the perfect crystal's states there": 0.66, "energy over the perfect crystal, eV per atom": 0.234}, "LDA": {"the residual resistivity, in µΩ·cm": 160, "the same from each cell alone, µΩ·cm": [159, 159, 162], "the same from η of 0.2 to 0.6 eV, µΩ·cm": 159, "states at the Fermi level, per eV and atom": 0.66, "the perfect crystal's states there": 0.67, "energy over the perfect crystal, eV per atom": 0.234}}, "the methods' range, as % of their mean": 9, "each element's rough share of the states at the Fermi level within the atoms' spheres, in r²SCAN, %": {"Al": 24, "La": 76}, "the relaxed cells, in PBEsol": {"density, g/cm³": 4.48, "the perfect crystal's density, g/cm³": 4.89, "swelling over the perfect crystal with as many atoms, % by volume (unsure by 0.5 points or more)": 9.3, "shortest and typical distance from an atom of the first element to the nearest of the second, Å": {"La–La": [2.96, 3.51], "La–Al": [2.94, 3.09], "Al–Al": [2.52, 2.63]}}, "the first cell": {"vectors, Å": [[14.988, 0.0, 0.0], [0.0, 14.988, 0.0], [0.0, 0.0, 14.988]], "atoms, Å": [["Al", 0.38, 10.25, 2.42], ["Al", 3.87, 14.92, 11.59], ["Al", 10.62, 10.26, 1.29], ["Al", 5.4, 10.18, 7.55], ["Al", 13.8, 12.43, 8.69], ["Al", 2.05, 9.57, 0.2], ["Al", 13.41, 11.54, 13.29], ["Al", 1.21, 0.78, 6.48], ["Al", 12.2, 5.26, 4.03], ["Al", 3.6, 12.16, 7.75], ["Al", 8.72, 4.72, 9.89], ["Al", 14.55, 9.06, 7.01], ["Al", 10.53, 3.27, 3.74], ["Al", 11.02, 14.73, 0.47], ["Al", 3.34, 13.67, 14.31], ["Al", 9.74, 1.4, 6.89], ["Al", 3.01, 0.17, 4.09], ["Al", 4.23, 3.63, 9.19], ["Al", 0.58, 11.69, 14.87], ["Al", 7.91, 13.85, 14.84], ["Al", 10.35, 0.62, 4.39], ["Al", 5.76, 6.03, 2.87], ["Al", 11.19, 7.68, 2.57], ["Al", 5.39, 7.03, 0.22], ["Al", 7.9, 5.95, 7.37], ["Al", 2.07, 13.2, 5.85], ["Al", 8.02, 6.46, 14.47], ["Al", 13.42, 5.31, 1.55], ["Al", 8.34, 11.1, 0.16], ["Al", 7.2, 4.56, 1.2], ["Al", 10.94, 1.87, 13.99], ["Al", 5.01, 10.12, 3.47], ["Al", 12.37, 10.03, 3.29], ["Al", 10.92, 12.33, 14.41], ["Al", 0.41, 5.33, 10.8], ["Al", 8.71, 13.07, 5.43], ["Al", 6.34, 11.01, 10.16], ["Al", 6.15, 12.76, 8.15], ["Al", 9.87, 14.36, 12.81], ["Al", 12.4, 13.96, 4.53], ["Al", 7.83, 14.53, 7.41], ["Al", 3.49, 1.39, 13.88], ["Al", 14.94, 9.41, 9.6], ["Al", 7.19, 5.96, 11.84], ["Al", 13.13, 3.48, 14.52], ["Al", 10.2, 8.01, 14.95], ["Al", 13.37, 3.89, 8.47], ["Al", 8.34, 2.92, 5.07], ["Al", 0.13, 11.53, 11.06], ["Al", 12.81, 9.25, 11.58], ["Al", 4.51, 3.67, 6.67], ["Al", 6.18, 5.21, 9.51], ["Al", 2.68, 2.59, 5.33], ["Al", 6.25, 11.9, 1.78], ["Al", 1.07, 6.9, 6.58], ["Al", 11.03, 11.42, 5.25], ["Al", 3.86, 9.11, 13.01], ["Al", 4.44, 12.85, 10.22], ["Al", 13.18, 14.75, 9.94], ["Al", 2.37, 11.41, 12.87], ["Al", 12.27, 10.55, 7.73], ["Al", 14.75, 1.58, 8.63], ["Al", 6.37, 4.98, 5.45], ["Al", 7.58, 0.36, 4.54], ["Al", 13.57, 0.74, 14.55], ["Al", 1.57, 7.22, 9.24], ["Al", 8.72, 11.99, 12.75], ["Al", 12.4, 14.67, 12.55], ["Al", 0.74, 6.33, 0.83], ["Al", 8.87, 10.35, 10.76], ["Al", 12.04, 1.59, 8.4], ["Al", 4.75, 9.79, 0.64], ["Al", 8.44, 3.87, 13.48], ["Al", 11.42, 4.71, 10.2], ["Al", 11.03, 4.15, 12.74], ["Al", 10.61, 10.0, 13.19], ["Al", 0.8, 2.36, 13.85], ["Al", 0.55, 1.73, 3.9], ["Al", 2.69, 2.61, 2.75], ["Al", 5.78, 14.96, 13.46], ["Al", 5.83, 4.85, 13.71], ["Al", 7.48, 10.99, 4.1], ["Al", 2.85, 7.09, 14.4], ["Al", 13.98, 14.46, 6.95], ["Al", 8.13, 1.23, 13.31], ["Al", 10.08, 6.8, 8.73], ["Al", 6.12, 2.39, 14.81], ["Al", 9.58, 9.51, 4.0], ["Al", 13.67, 5.51, 6.34], ["Al", 1.05, 11.23, 7.94], ["Al", 0.14, 14.18, 3.93], ["Al", 1.18, 4.99, 13.32], ["Al", 10.83, 9.2, 9.45], ["Al", 0.49, 3.5, 1.16], ["La", 3.17, 9.97, 10.06], ["La", 2.8, 12.19, 2.33], ["La", 5.99, 2.67, 11.58], ["La", 5.21, 14.92, 1.6], ["La", 5.56, 11.87, 13.33], ["La", 14.39, 7.65, 3.91], ["La", 8.71, 1.66, 1.68], ["La", 6.65, 8.19, 5.37], ["La", 9.97, 1.74, 10.68], ["La", 5.44, 12.99, 5.09], ["La", 0.56, 14.15, 12.7], ["La", 7.05, 8.98, 13.03], ["La", 3.5, 4.25, 0.44], ["La", 11.07, 13.66, 7.46], ["La", 2.59, 9.81, 5.66], ["La", 8.64, 10.87, 7.54], ["La", 14.21, 11.6, 5.34], ["La", 12.75, 1.78, 2.28], ["La", 13.35, 8.83, 0.31], ["La", 5.6, 2.66, 3.59], ["La", 3.3, 5.61, 4.62], ["La", 10.65, 4.33, 6.96], ["La", 9.47, 12.94, 2.5], ["La", 13.27, 12.73, 1.55], ["La", 13.22, 6.99, 9.14], ["La", 1.48, 14.04, 9.33], ["La", 7.43, 14.1, 10.76], ["La", 7.13, 2.66, 7.92], ["La", 13.6, 2.65, 11.46], ["La", 7.16, 8.12, 9.52], ["La", 0.55, 4.8, 3.9], ["La", 1.44, 4.09, 7.9], ["La", 3.12, 7.82, 2.53], ["La", 8.85, 5.79, 3.78], ["La", 7.54, 8.67, 1.85], ["La", 2.14, 2.53, 11.12], ["La", 4.22, 0.51, 7.7], ["La", 13.05, 2.16, 5.63], ["La", 10.1, 7.17, 11.93], ["La", 11.36, 8.09, 6.04], ["La", 13.18, 6.29, 13.14], ["La", 1.34, 0.32, 1.14], ["La", 3.83, 6.13, 11.49], ["La", 4.43, 6.81, 7.58], ["La", 11.45, 12.19, 10.91], ["La", 0.76, 8.36, 12.4], ["La", 10.47, 4.97, 0.79]]}, "run_times": ["melting and quenching, on the learned potential PET-MAD-XS, 3 runs (141 atoms): 1,037 to 1,046 s each on 4 vCPUs (AMD EPYC).", "relaxations with the learned potential PET-MAD, and not DFT, 4 runs (141 to 204 atoms): 17 to 27 s each on 4 vCPUs (AMD EPYC, Intel Xeon).", "PBEsol relaxation, in VASP, 8 runs (141 to 204 atoms): 620 to 5,556 s each on 32 vCPUs (AMD EPYC, Intel Xeon).", "r²SCAN single point with optical matrix elements, in VASP, 6 runs (141 to 204 atoms): 3,749 to 12,615 s each on 32 vCPUs (AMD EPYC, Intel Xeon).", "PBEsol single point with optical matrix elements, in VASP, 6 runs (141 to 204 atoms): 1,041 to 5,635 s each on 32 vCPUs (AMD EPYC).", "LDA single point with optical matrix elements, in VASP, 6 runs (141 to 204 atoms): 1,117 to 3,683 s each on 32 vCPUs (AMD EPYC, Intel Xeon).", "single point with optical matrix elements, in VASP, with no result as it passed its time limit: 36,004 s on 32 vCPUs (AMD EPYC)."]}